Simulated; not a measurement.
{"formula": "CePdIn4", "space_group": "Cmcm", "property": "altermagnetism and spin splitting", "method": {"name": "r²SCAN", "program": "dft", "known_error": "Its classing of a given order agreed with a second analysis for all 137 antiferromagnets in our tests, so it is as sure as the calculated order and structure."}, "notes": ["These values belong to the calculated collinear order, which may well not be the real one, and another order would have others.", "The remaining notes are on the crystal's structure and ground state.", "r²SCAN leaves the 4f electron of trivalent Ce at the Fermi level, which can make an insulator a metal. A partly filled 4f shell has several states in r²SCAN, and a calculation can end in one that is up to 0.1 eV per atom above the lowest.", "r²SCAN can give a metal moments that are too large, or that the real one lacks, and can choose the wrong order."], "caution": "The crystal's structure or ground state is in some doubt; see the notes after the results.", "structure": {"cell": {"a": 4.568, "b": 17.077, "c": 7.319}, "sites": [["Ce", "4c", 0, 0.3826, 0.25], ["Pd", "4c", 0, 0.724, 0.25], ["In", "4a", 0, 0, 0], ["In", "4c", 0, 0.5695, 0.25], ["In", "8f", 0, 0.184, 0.0476]], "relaxed_in": "r²SCAN", "starting_structure": "a calculated one from the Materials Project"}, "values": {"is_altermagnet": false, "largest_spin_moment_within_a_sphere_μB": 1.05}, "ground_state": {"method": "r²SCAN", "program": "dft", "energy_above_hull_meV_per_atom": 0, "magnetic_order": "antiferromagnetic", "kind_of_order_is_decided_in_this_method": false}, "notes_on_the_results": {"notes": ["In the calculated order, spins are opposed in all of the Ce–Ce pairs at 4.57 Å and in half at 5.43 Å. The real crystal's pattern can be another.", "It isn't an altermagnet, since a translation takes one spin's atoms to the other's, which makes the two spins' bands the same at every k-point. None of the orders that were searched is one.", "The remaining notes are on the crystal's structure and ground state.", "The magnetic order is undecided, since the states that were compared may fill their orbitals differently."]}}